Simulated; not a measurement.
{"material": "amorphous SiO₂/largely crystalline HfO₂ with an oxide layer of 50% Ca and 50% Zr", "family": "dipole layers between amorphous silica and largely crystalline hafnia", "design": {"dopant": "Zr", "codopant": "Ca", "share": 50}, "added_cations_1e14_per_cm2": {"Ca": 3.63, "Zr": 3.63}, "method": "Learned potentials made this structure. NEP89 quenched the two films, and PET-MAD relaxed them, and then, with every mass set to 25 u, melted the middle of the stack at 5000 K, held it at 3200 K for 4.5 ps, cooled it to 1400 K in 9 ps and then to 100 K, and relaxed it. r²SCAN at 500 eV (PAW, Γ point, dipole correction) then relaxed it for up to 12 steps, towards 0.12 eV/Å. Atoms tagged 0 stayed where the potentials put them, and those tagged 2 moved as one body. The undoped stacks' and crystalline oxides' values were calculated beforehand in the DFT code, with the same PAW files. A threshold shift is the vacuum step of a blank, which is the same stack with a layer of HfO₂, less this stack's.", "check_against_measurements": "This method missed its check: for six elements, differences between mean shifts were 0.32 V off, where 0.25 was allowed and predicting no change gives 0.44. That supports a large change's direction, and not its size. The other quantities are unchecked. No measured shift was compared for Ca. No measured shift was compared for Zr.", "limits": "There is no silicon channel, gate metal or fixed charge, and the layer was put at the interface by hand. The potentials have no explicit long-range electrostatics. PET-MAD's energies favour large dipoles more than r²SCAN's do, so it probably exaggerates differences between layers. The slab's free faces can set its gap. The melt's height is fixed by an assumed volume for each oxide, which the added thickness mostly repeats.", "note": "This is one small glass. Its step scatters from glass to glass by 0.6 to 1.2 V, depending on the layer, so only the mean of many is a prediction. A state's shares are as the DFT code divides it among the atoms, and another division would give other shares.", "zero_of_the_shifts": "The blank only adds HfO₂ to HfO₂, which should shift nothing, yet its vacuum step lies 0.26 ± 0.05 V from that of the stack with no layer, for an unknown cause. So the zero of these shifts is unsure by about that much, and those from the blank were mostly more negative than the measured ones.", "threshold_shift_of_all_cells_V": {"mean": -0.482, "standard_error": 0.075, "cells": 127, "mean_from_the_stack_with_no_layer": -0.213}, "r2SCAN": {"vacuum_step_hafnia_less_silica_eV": 1.18, "slab_gap_eV": 3.62, "highest_filled_state_shares": {"Si": 0.0, "O": 0.95, "Hf": 0.04, "Ca": 0.0, "Zr": 0.0}, "lowest_empty_state_shares": {"Si": 0.02, "O": 0.36, "Hf": 0.16, "Ca": 0.02, "Zr": 0.45}, "threshold_shift_V": -1.576, "largest_force_left_eV_per_angstrom": 0.109, "dopants": {"Ca": {"effective_coordination_number": 4.96, "oxygen_bond_angstrom": 2.357, "share_of_its_oxygens_on_Si": 0.8, "share_of_its_oxygens_on_Hf": 0.56}, "Zr": {"effective_coordination_number": 5.68, "oxygen_bond_angstrom": 2.093, "share_of_its_oxygens_on_Si": 0.36, "share_of_its_oxygens_on_Hf": 0.86}}, "Si_O_Si_bridges": 37, "oxygens_on_one_Si": 23, "O_O_bonds": 0}, "structure_from_the_learned_potentials": {"cell_angstrom": [10.5, 10.5, 30.0], "elements": "Si O O Si Si Si Si O O Si Si O Si O O O O O O Si O O Si O O O O Si O Si O Si O O O O O O Si O O O Si O Si O Si Si O Si O Si Si O O Si O O O O O O O Si O Si O O O O O O O O O O Hf O O O O O O Hf Hf O Hf Hf Hf Hf O Hf O O Hf Hf Hf O O O O O O Hf Hf O O O O O O O Hf O O Hf O O O O O Hf O Hf O O O O O O O Hf O Hf O Hf Hf O O O Hf O Hf Hf O Ca O O O O O Zr O O Zr Ca Zr Zr Ca O O O O Ca", "tags": "11100111110010101000110110011010100010101011100001110010100110110111010111121121121111111211121121112122112111212211122121112212122112112111221111111111111111111111", "positions_angstrom": [[5.806, 9.34, 14.488], [3.267, 4.799, 10.798], [3.022, 8.884, 11.768], [3.596, 3.694, 6.732], [5.059, 10.08, 8.552], [8.013, 7.374, 13.707], [1.384, 6.999, 14.886], [2.578, 1.45, 15.71], [2.418, 9.653, 14.224], [1.842, 8.992, 12.876], [6.963, 6.134, 8.32], [6.933, 4.547, 8.61], [10.074, 0.215, 11.403], [4.485, 0.013, 5.342], [5.574, 2.81, 12.934], [4.47, 0.942, 7.856], [0.308, 4.818, 11.862], [0.477, 1.61, 7.999], [4.698, 9.013, 7.404], [1.615, 8.083, 7.191], [9.143, 3.074, 15.361], [10.426, 5.948, 9.42], [4.222, 6.594, 6.685], [9.17, 3.846, 10.07], [6.728, 2.984, 10.708], [10.227, 4.294, 7.341], [6.672, 10.283, 8.719], [4.597, 8.923, 11.594], [4.751, 8.731, 15.62], [5.058, 1.201, 6.339], [1.201, 3.898, 16.484], [3.952, 9.093, 5.941], [10.02, 10.459, 9.806], [4.401, 7.62, 5.404], [2.312, 8.982, 5.982], [0.42, 6.954, 7.119], [8.086, 1.7, 17.54], [8.428, 6.353, 7.617], [3.228, 3.644, 9.727], [5.656, 6.439, 7.428], [0.578, 9.6, 12.102], [4.059, 3.789, 8.28], [7.96, 3.141, 16.678], [6.417, 5.229, 11.895], [7.716, 3.444, 9.488], [4.502, 2.638, 5.888], [7.608, 0.792, 7.82], [0.862, 3.185, 7.816], [8.03, 2.126, 8.691], [6.64, 6.725, 11.308], [0.957, 8.129, 15.96], [0.075, 4.609, 10.309], [9.959, 5.845, 7.858], [2.048, 3.235, 6.716], [8.632, 0.312, 12.033], [10.395, 0.1, 8.253], [6.943, 6.883, 9.734], [1.39, 3.783, 9.243], [3.802, 5.15, 6.084], [4.724, 9.772, 10.148], [5.325, 9.745, 12.846], [8.996, 0.065, 7.391], [7.143, 6.411, 19.042], [6.747, 3.683, 12.213], [0.916, 9.347, 7.992], [1.166, 1.832, 13.04], [3.413, 2.164, 10.197], [5.209, 7.459, 11.513], [6.688, 1.162, 6.504], [1.558, 7.432, 13.299], [2.917, 7.122, 7.6], [7.873, 7.418, 12.071], [3.693, 0.046, 20.458], [9.144, 4.085, 17.558], [6.838, 3.949, 17.679], [6.769, 0.349, 24.658], [9.679, 4.477, 13.815], [7.132, 10.107, 15.208], [8.699, 6.126, 23.018], [0.295, 0.956, 14.124], [4.696, 5.322, 17.422], [9.963, 4.085, 22.277], [3.374, 3.013, 17.849], [8.209, 8.25, 19.002], [9.634, 1.0, 18.659], [3.888, 7.654, 21.392], [2.755, 1.272, 18.944], [8.021, 4.593, 19.274], [0.216, 2.468, 21.388], [5.297, 5.926, 23.528], [9.369, 2.656, 19.79], [5.69, 2.315, 21.56], [2.21, 9.842, 17.85], [3.61, 9.517, 23.486], [1.514, 7.988, 18.501], [10.365, 6.054, 21.687], [7.636, 7.704, 22.312], [4.792, 8.245, 18.726], [0.961, 3.271, 13.811], [6.534, 7.847, 14.234], [6.681, 4.927, 24.502], [3.861, 2.603, 20.378], [0.401, 7.626, 22.782], [5.529, 9.968, 23.468], [3.014, 4.869, 16.535], [9.117, 7.629, 20.85], [7.443, 2.792, 22.568], [6.488, 3.9, 20.317], [9.238, 10.013, 19.875], [1.426, 3.683, 20.096], [2.021, 2.589, 22.403], [6.28, 6.228, 21.77], [2.773, 0.66, 22.23], [6.095, 7.996, 23.638], [8.253, 5.836, 14.13], [5.151, 6.881, 20.163], [1.19, 8.171, 20.351], [6.414, 0.381, 21.851], [4.655, 4.212, 22.505], [10.117, 8.277, 18.128], [3.543, 6.657, 24.03], [2.977, 4.202, 21.464], [9.941, 0.269, 16.61], [3.216, 10.029, 16.043], [8.578, 9.383, 22.929], [9.922, 0.917, 22.373], [8.025, 7.858, 16.94], [8.934, 2.513, 24.607], [7.056, 9.852, 18.221], [1.87, 5.752, 21.995], [4.49, 1.403, 23.054], [6.349, 0.692, 16.806], [9.849, 5.435, 19.721], [8.211, 1.041, 23.488], [2.839, 6.485, 15.348], [10.261, 9.355, 21.643], [8.335, 4.168, 23.703], [0.85, 1.932, 18.004], [1.253, 0.926, 20.337], [1.761, 5.956, 18.026], [2.493, 7.784, 22.786], [1.488, 9.716, 22.534], [5.538, 10.063, 19.682], [9.533, 8.843, 16.139], [3.653, 4.052, 14.785], [8.338, 1.224, 13.952], [4.057, 5.184, 19.933], [6.701, 2.436, 15.731], [8.179, 3.395, 12.861], [9.177, 8.343, 14.248], [4.926, 0.522, 15.084], [0.552, 4.281, 18.43], [0.38, 5.769, 14.714], [2.805, 1.698, 12.934], [4.116, 2.241, 14.337], [5.055, 1.394, 11.185], [5.008, 3.736, 18.793], [0.622, 2.033, 15.878], [5.886, 7.132, 16.82], [0.447, 1.643, 11.607], [4.506, 0.418, 17.696], [6.666, 8.549, 20.566], [5.939, 1.562, 19.524], [2.473, 5.127, 12.815]]}, "structure_after_r2SCAN": {"cell_angstrom": [10.5, 10.5, 30.0], "elements": "Si O O Si Si Si Si O O Si Si O Si O O O O O O Si O O Si O O O O Si O Si O Si O O O O O O Si O O O Si O Si O Si Si O Si O Si Si O O Si O O O O O O O Si O Si O O O O O O O O O O Hf O O O O O O Hf Hf O Hf Hf Hf Hf O Hf O O Hf Hf Hf O O O O O O Hf Hf O O O O O O O Hf O O Hf O O O O O Hf O Hf O O O O O O O Hf O Hf O Hf Hf O O O Hf O Hf Hf O Ca O O O O O Zr O O Zr Ca Zr Zr Ca O O O O Ca", "tags": "11100111110010101000110110011010100010101011100001110010100110110111010111121121121111111211121121112122112111212211122121112212122112112111221111111111111111111111", "positions_angstrom": [[5.785, 9.574, 14.464], [3.248, 4.779, 10.805], [3.007, 8.986, 11.748], [3.596, 3.694, 6.732], [5.059, 10.08, 8.552], [7.974, 7.566, 13.666], [1.297, 7.223, 14.822], [2.571, 1.651, 15.659], [2.417, 9.836, 14.172], [1.823, 9.168, 12.842], [6.963, 6.134, 8.32], [6.933, 4.547, 8.61], [10.078, 0.405, 11.376], [4.485, 0.013, 5.342], [5.554, 2.948, 12.92], [4.47, 0.942, 7.856], [0.284, 4.93, 11.84], [0.477, 1.61, 7.999], [4.698, 9.013, 7.404], [1.615, 8.083, 7.191], [9.116, 3.286, 15.312], [10.431, 5.956, 9.407], [4.222, 6.594, 6.685], [9.163, 3.866, 10.056], [6.704, 3.01, 10.703], [10.227, 4.294, 7.341], [6.672, 10.283, 8.719], [4.579, 9.005, 11.587], [4.733, 8.936, 15.586], [5.058, 1.201, 6.339], [1.159, 4.141, 16.418], [3.952, 9.093, 5.941], [10.02, 10.528, 9.802], [4.401, 7.62, 5.404], [2.312, 8.982, 5.982], [0.42, 6.954, 7.119], [8.034, 1.995, 17.487], [8.428, 6.353, 7.617], [3.204, 3.638, 9.719], [5.656, 6.439, 7.428], [0.592, 9.816, 12.065], [4.059, 3.789, 8.28], [7.901, 3.417, 16.609], [6.411, 5.317, 11.812], [7.708, 3.441, 9.493], [4.502, 2.638, 5.888], [7.608, 0.792, 7.82], [0.862, 3.185, 7.816], [8.03, 2.126, 8.691], [6.614, 6.827, 11.276], [0.888, 8.361, 15.893], [0.066, 4.625, 10.307], [9.959, 5.845, 7.858], [2.048, 3.235, 6.716], [8.639, 0.541, 11.997], [10.395, 0.1, 8.253], [6.916, 6.942, 9.698], [1.39, 3.783, 9.243], [3.802, 5.15, 6.084], [4.702, 9.821, 10.13], [5.308, 9.887, 12.786], [8.996, 0.065, 7.391], [7.084, 6.715, 18.962], [6.726, 3.78, 12.173], [0.916, 9.347, 7.992], [1.17, 2.037, 12.99], [3.36, 2.14, 10.134], [5.172, 7.533, 11.504], [6.688, 1.162, 6.504], [1.448, 7.63, 13.234], [2.917, 7.122, 7.6], [7.823, 7.566, 12.026], [3.651, 0.355, 20.37], [9.079, 4.397, 17.453], [6.773, 4.244, 17.583], [6.717, 0.666, 24.573], [9.632, 4.664, 13.795], [7.137, 10.328, 15.178], [8.647, 6.442, 22.933], [0.294, 1.157, 14.064], [4.625, 5.613, 17.357], [9.911, 4.402, 22.192], [3.343, 3.284, 17.748], [8.174, 8.543, 18.941], [9.593, 1.286, 18.589], [3.847, 7.984, 21.302], [2.717, 1.569, 18.865], [7.96, 4.899, 19.177], [0.173, 2.789, 21.318], [5.245, 6.242, 23.443], [9.357, 2.971, 19.675], [5.639, 2.634, 21.481], [2.173, 10.09, 17.782], [3.558, 9.833, 23.401], [1.452, 8.258, 18.434], [10.315, 6.376, 21.605], [7.584, 8.02, 22.227], [4.761, 8.545, 18.643], [0.947, 3.466, 13.783], [6.516, 8.073, 14.206], [6.63, 5.243, 24.417], [3.812, 2.918, 20.292], [0.35, 7.943, 22.697], [5.477, 10.284, 23.383], [2.954, 5.132, 16.478], [9.071, 7.941, 20.77], [7.391, 3.108, 22.483], [6.438, 4.206, 20.224], [9.187, 10.333, 19.828], [1.389, 3.992, 20.001], [1.969, 2.905, 22.318], [6.234, 6.538, 21.685], [2.722, 0.977, 22.145], [6.043, 8.312, 23.553], [8.191, 6.019, 14.079], [5.108, 7.181, 20.091], [1.125, 8.429, 20.273], [6.363, 0.698, 21.766], [4.603, 4.529, 22.42], [10.076, 8.654, 18.058], [3.491, 6.973, 23.945], [2.928, 4.524, 21.385], [9.88, 0.56, 16.521], [3.204, 10.227, 16.005], [8.526, 9.699, 22.844], [9.87, 1.234, 22.288], [8.01, 8.111, 16.884], [8.882, 2.829, 24.522], [7.035, 10.144, 18.154], [1.818, 6.068, 21.91], [4.438, 1.719, 22.969], [6.324, 0.956, 16.76], [9.78, 5.744, 19.621], [8.159, 1.358, 23.404], [2.764, 6.701, 15.229], [10.204, 9.678, 21.586], [8.284, 4.485, 23.618], [0.823, 2.187, 17.932], [1.221, 1.243, 20.266], [1.689, 6.235, 17.927], [2.441, 8.101, 22.701], [1.436, 10.032, 22.449], [5.49, 10.362, 19.614], [9.475, 9.12, 16.067], [3.628, 4.285, 14.739], [8.35, 1.418, 13.936], [4.006, 5.498, 19.86], [6.65, 2.693, 15.659], [8.167, 3.551, 12.817], [9.15, 8.528, 14.183], [4.932, 0.69, 14.982], [0.479, 4.561, 18.354], [0.301, 5.982, 14.677], [2.813, 1.926, 12.901], [4.094, 2.468, 14.35], [4.956, 1.454, 11.27], [4.949, 4.037, 18.721], [0.617, 2.262, 15.822], [5.89, 7.353, 16.766], [0.46, 1.838, 11.545], [4.472, 0.689, 17.594], [6.63, 8.86, 20.486], [5.871, 1.855, 19.416], [2.444, 5.313, 12.815]]}, "run_times": ["melt and quench of 2 cells with the learned potential PET-MAD, 64 runs (164 atoms): 1,963 to 5,732 s each on 4 vCPUs (AMD EPYC, Intel Xeon).", "r²SCAN relaxation, 127 runs (164 atoms): 104 to 916 s each on 16 vCPUs (AMD EPYC, Intel Xeon).", "HSE06 single point, 4 runs (164 atoms): 477 to 692 s each on 16 vCPUs (AMD EPYC, Intel Xeon)."]}